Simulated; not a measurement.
{"formula": "VSb3(PO4)4", "space_group": "Pm", "property": "magnetic ordering temperature, exchange couplings and magnons", "method": {"name": "r²SCAN+U (U = 1 eV on V) fit to collinear orders' energies, with a classical Monte Carlo", "program": "The DFT code and UppASD 6.0.2", "known_error": "On oxides and fluorides with a U it was mostly too low, and came within a quarter of the measured ordering temperature for 7 of 9 in our first test but only 1 of 11 in a second, where it gave 0.1 to 2 times the measured one, and it was far too high for a ferromagnetic iodide."}, "notes": ["These values belong to the calculated collinear order, which may well not be the real one, and another order would have others.", "The couplings are from the energies of collinear orders, with the relaxed crystal held. 14 runs were made, in cells of up to 48 atoms. The k-meshes have 16 to 20 points.", "The Curie–Weiss temperature is much rougher than an ordering temperature, and can have the wrong sign where couplings compete.", "A coupling's neighbours are the number of such pairs that an atom of its first site has, on average.", "With the same couplings, quantum spins S would have mean-field and Curie–Weiss temperatures (S + 1)/S times as large as these classical ones.", "With a U the couplings and magnons may still be too strong. Classical spins order too low, which can hide that in the temperature.", "The values leave out spin–orbit coupling.", "The remaining notes are on the crystal's structure and ground state.", "In our tests on oxides, the gap in r²SCAN with a U missed measured ones by 0.5 eV on average, and was about as often too wide as too narrow.", "r²SCAN+U can choose the wrong magnetic order, or give one to a crystal that really has none."], "caution": "Some of these results are doubtful; see the notes after them.", "values": {"curie_temperature_K": 0.65, "mean_field_temperature_K": 1.9, "curie_weiss_temperature_K": 1.9, "model_keeps_the_order": true, "magnon_bandwidth_meV": 1.0, "spin_wave_stiffness_meV_Å2": 0.95, "exchange_stiffness_pJ_per_m": 0.0, "mean_spins_with_what_they_induce_μB": {"V": 2.0}, "chief_couplings": [{"pair": "V–V", "distance_Å": 4.96, "neighbours": 2, "J_meV": 0.22}, {"pair": "V–V", "distance_Å": 6.55, "neighbours": 2, "J_meV": 0.03}, {"pair": "V–V", "distance_Å": 8.22, "neighbours": 4, "J_meV": 0.0}, {"pair": "V–V", "distance_Å": 9.98, "neighbours": 2, "J_meV": 0.0}]}, "structure": {"cell": {"a": 4.961, "b": 6.55, "c": 9.985, "beta": 97.23}, "sites": [["V", "1a", 0.1024, 0, -0.009], ["Sb", "1a", 0.1972, 0, 0.4343], ["Sb", "1b", 0.6884, 0.5, 0.0966], ["Sb", "1b", 0.7885, 0.5, 0.5818], ["P", "1a", 0.711, 0, 0.1677], ["P", "1a", 0.7932, 0, 0.6722], ["P", "1b", 0.1305, 0.5, 0.8889], ["P", "1b", 0.1887, 0.5, 0.3622], ["O", "1a", 0.067, 0, 0.6106], ["O", "1a", 0.4039, 0, 0.1451], ["O", "1a", 0.8074, 0, 0.3192], ["O", "1a", 0.8794, 0, 0.8243], ["O", "1b", 0.1205, 0.5, 0.7338], ["O", "1b", 0.0698, 0.5, 0.2139], ["O", "1b", 0.494, 0.5, 0.3702], ["O", "1b", 0.8269, 0.5, 0.9183], ["O", "2c", 0.0762, 0.3197, 0.4422], ["O", "2c", 0.2699, 0.3046, 0.9494], ["O", "2c", 0.6273, 0.1888, 0.6245], ["O", "2c", 0.841, 0.1775, 0.0939]], "relaxed_in": "r²SCAN+U (U = 1 eV on V)", "starting_structure": "a calculated one from the Materials Project"}, "ground_state": {"method": "r²SCAN+U", "program": "dft", "energy_above_hull_meV_per_atom": 88, "magnetic_order": "ferromagnetic", "kind_of_order_is_decided_in_this_method": false}, "notes_on_the_results": {"notes": ["They are fitted to E = −Σ J e·e over pairs of unit vectors, so a positive J favours parallel spins. There are 4 couplings, out to 10.0 Å, which take in those of longer bonds. The fit misses the energies by 0.00 meV per spin, where those energies span 0.50 meV per spin.", "All of one atom's couplings add up to: V +0.49 meV.", "In the model this order is stable against every small turn, so no spiral, canting or other order lies lower.", "In one direction its order has next to no stiffness, since its layers or chains are hardly coupled or since couplings cancel, and a lone layer or chain of such spins never quite orders. So the Monte Carlo's figure is only an estimate: the temperature at which the order spreads across the finite sample that was simulated, or across one of its layers. Whether and where the real crystal orders would depend on its anisotropy and on quantum fluctuations, which are left out.", "The magnons are from linear spin-wave theory without anisotropy. Their stiffness is the geometric mean of three principal values that run from 0.18 to 5.3 meV Å².", "The remaining notes are on the crystal's structure and ground state.", "The crystal's relaxation moved far from the starting structure.", "The magnetic order is undecided, since the lowest states are too close to rank with confidence."]}, "run_times": {"this_property": ["r²SCAN+U single point, 14 runs (48 atoms, spin-polarised): from 17 s to 25 s (both of those: 18 k-points) on 16 vCPUs (AMD EPYC), summing to 5.0 min.", "UppASD, classical Heisenberg Monte Carlo temperature scan with the model's ground state and spin waves (1 spin and 5 couplings per cell, supercells of some thousands of spins): 24 s on 16 vCPUs (AMD EPYC).", "Together these used 87 vCPU-minutes."]}}